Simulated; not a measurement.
{"series": "On ScF₃(100) at its fivefold site, one Sc atom takes one HCOO after another", "what_changes": "their number", "about": "These values are gathered from the members' own records, and the series may have further members that aren't given here. A pair of members is compared in the methods that have both. The methods disagree on it if two put it in opposite orders, each by more than any stated margin, and it's otherwise too close to tell if one is within that margin. Signs are counted likewise. A percentage is null where the mean size is within the margin. Agreement between methods doesn't show that they're right.", "quantities": [{"quantity": "the energy to take up the last ligand from its acid, in eV", "methods_and_checks": ["A model of a step in thermal atomic layer etching. Materials and reagents are varied systematically, so this pair needn't be a known or workable etch. Each value is the energy of its equation's right side less the left, so a large positive one is a very unfavourable step. What isn't in square brackets is a gas. Each gas is the one written molecule, though some would condense or form dimers, as those of Al and Ga do strongly. Plane-wave PAW DFT, with no zero-point terms. Learned potentials proposed the structures, r²SCAN+rVV10 converged them, and any other method is a single point on those. RPBE has no dispersion term, so can put a state that dispersion binds, as it does a large adsorbed molecule, far too high. This sort missed our check against the temperatures at which chlorosilanes and TiCl₄ begin to etch fluoride powders, which tests only an order. Over 17 cases, the energy of an atom's whole removal from one flat face in r²SCAN+rVV10 put 28 of 38 like pairs (74%) in the measured order, where the mark was 75% and chance gives 50%. Those cases rest on seven slabs, and no other ligand or sort of surface was tested. With two or more ligands on the atom, one search alone can miss a far lower form. "], "members": [{"member": "1", "note": "[surface] + HCOOH → [Sc with 1 HCOO] + HF. Its own record lists a doubt.", "r²SCAN+rVV10": -0.75, "HSE06-D3(BJ)": -0.73, "rev-vdW-DF2": -0.62, "RPBE": -0.22, "ωB97M-V": -0.82}, {"member": "2", "note": "[Sc with 1 HCOO] + HCOOH → [Sc with 2 HCOO] + HF. By a learned potential, the surface with 2 HCOO on its Sc atom and 2 F fewer is metastable by about 0.5 eV. Its own record lists a doubt.", "r²SCAN+rVV10": -0.26, "HSE06-D3(BJ)": -0.16, "rev-vdW-DF2": -0.09, "RPBE": 0.47, "ωB97M-V": -0.3}, {"member": "3", "note": "[Sc with 2 HCOO] + HCOOH → [Sc with 3 HCOO] + HF. By a learned potential, the surface with 3 HCOO on its Sc atom and 3 F fewer is metastable by about 1.1 eV. Its own record lists a doubt.", "r²SCAN+rVV10": 0.06, "HSE06-D3(BJ)": 0.23, "rev-vdW-DF2": 0.23, "RPBE": 0.82, "ωB97M-V": 0.05}], "agreement": {"margin": 0.03, "all methods but RPBE": {"on_each_member's_sign": {"agree": 3, "disagree": 0}, "on_each_pair's_order": {"agree": 3, "disagree": 0}}, "all methods": {"on_each_member's_sign": {"agree": 2, "disagree": 1}, "on_each_pair's_order": {"agree": 3, "disagree": 0}}, "HSE06-D3(BJ) against r²SCAN+rVV10": {"on_each_member's_sign": {"agree": 3, "disagree": 0}, "on_each_pair's_order": {"agree": 3, "disagree": 0}, "mean_difference": 0.0967, "mean_absolute_difference_as_percent_of_the_mean_size": 27.1, "mean_absolute_difference_in_changes_between_members_as_percent_of_their_mean_size": 18.5}, "rev-vdW-DF2 against r²SCAN+rVV10": {"on_each_member's_sign": {"agree": 3, "disagree": 0}, "on_each_pair's_order": {"agree": 3, "disagree": 0}, "mean_difference": 0.157, "mean_absolute_difference_as_percent_of_the_mean_size": 43.9, "mean_absolute_difference_in_changes_between_members_as_percent_of_their_mean_size": 4.9}, "ωB97M-V against r²SCAN+rVV10": {"on_each_member's_sign": {"agree": 3, "disagree": 0}, "on_each_pair's_order": {"agree": 3, "disagree": 0}, "mean_difference": -0.04, "mean_absolute_difference_as_percent_of_the_mean_size": 11.2, "mean_absolute_difference_in_changes_between_members_as_percent_of_their_mean_size": 7.4}, "RPBE against r²SCAN+rVV10": {"on_each_member's_sign": {"agree": 2, "disagree": 1}, "on_each_pair's_order": {"agree": 3, "disagree": 0}, "mean_difference": 0.673, "mean_absolute_difference_as_percent_of_the_mean_size": 188.8, "mean_absolute_difference_in_changes_between_members_as_percent_of_their_mean_size": 28.4}}}, {"quantity": "the energy for the atom to leave with its ligands, in eV", "methods_and_checks": ["A model of a step in thermal atomic layer etching. Materials and reagents are varied systematically, so this pair needn't be a known or workable etch. Each value is the energy of its equation's right side less the left, so a large positive one is a very unfavourable step. What isn't in square brackets is a gas. Each gas is the one written molecule, though some would condense or form dimers, as those of Al and Ga do strongly. Plane-wave PAW DFT, with no zero-point terms. Learned potentials proposed the structures, r²SCAN+rVV10 converged them, and any other method is a single point on those. RPBE has no dispersion term, so can put a state that dispersion binds, as it does a large adsorbed molecule, far too high. This sort missed our check against the temperatures at which chlorosilanes and TiCl₄ begin to etch fluoride powders, which tests only an order. Over 17 cases, the energy of an atom's whole removal from one flat face in r²SCAN+rVV10 put 28 of 38 like pairs (74%) in the measured order, where the mark was 75% and chance gives 50%. Those cases rest on seven slabs, and no other ligand or sort of surface was tested. With two or more ligands on the atom, one search alone can miss a far lower form. "], "members": [{"member": "1", "note": "[Sc with 1 HCOO] → [vacancy] + ScF₂(HCOO). In r²SCAN+rVV10 the vacancy can heal by 0.5 eV. Its own record lists a doubt.", "r²SCAN+rVV10": 5.41, "HSE06-D3(BJ)": 5.89, "rev-vdW-DF2": 5.08, "RPBE": 4.59, "ωB97M-V": 5.54}, {"member": "2", "note": "[Sc with 2 HCOO] → [vacancy] + ScF(HCOO)₂. By a learned potential, the surface with 2 HCOO on its Sc atom and 2 F fewer is metastable by about 0.5 eV. In r²SCAN+rVV10 the vacancy can heal by 0.5 eV. Its own record lists a doubt.", "r²SCAN+rVV10": 5.57, "HSE06-D3(BJ)": 5.96, "rev-vdW-DF2": 5.15, "RPBE": 4.24, "ωB97M-V": 5.73}, {"member": "3", "note": "[Sc with 3 HCOO] → [vacancy] + Sc(HCOO)₃. By a learned potential, the surface with 3 HCOO on its Sc atom and 3 F fewer is metastable by about 1.1 eV. In r²SCAN+rVV10 the vacancy can heal by 0.5 eV. Its own record lists a doubt.", "r²SCAN+rVV10": 5.61, "HSE06-D3(BJ)": 5.82, "rev-vdW-DF2": 5.11, "RPBE": 3.76, "ωB97M-V": 5.74}], "agreement": {"margin": 0.03, "all methods but RPBE": {"on_each_member's_sign": {"agree": 3, "disagree": 0}, "on_each_pair's_order": {"agree": 1, "disagree": 2}}, "all methods": {"on_each_member's_sign": {"agree": 3, "disagree": 0}, "on_each_pair's_order": {"agree": 0, "disagree": 3}}, "HSE06-D3(BJ) against r²SCAN+rVV10": {"on_each_member's_sign": {"agree": 3, "disagree": 0}, "on_each_pair's_order": {"agree": 1, "disagree": 2}, "mean_difference": 0.36, "mean_absolute_difference_as_percent_of_the_mean_size": 6.5, "mean_absolute_difference_in_changes_between_members_as_percent_of_their_mean_size": 135.0}, "rev-vdW-DF2 against r²SCAN+rVV10": {"on_each_member's_sign": {"agree": 3, "disagree": 0}, "on_each_pair's_order": {"agree": 1, "disagree": 1, "too_close_to_tell": 1}, "mean_difference": -0.417, "mean_absolute_difference_as_percent_of_the_mean_size": 7.5, "mean_absolute_difference_in_changes_between_members_as_percent_of_their_mean_size": 85.0}, "ωB97M-V against r²SCAN+rVV10": {"on_each_member's_sign": {"agree": 3, "disagree": 0}, "on_each_pair's_order": {"agree": 2, "disagree": 0, "too_close_to_tell": 1}, "mean_difference": 0.14, "mean_absolute_difference_as_percent_of_the_mean_size": 2.5, "mean_absolute_difference_in_changes_between_members_as_percent_of_their_mean_size": 15.0}, "RPBE against r²SCAN+rVV10": {"on_each_member's_sign": {"agree": 3, "disagree": 0}, "on_each_pair's_order": {"agree": 0, "disagree": 3}, "mean_difference": -1.33, "mean_absolute_difference_as_percent_of_the_mean_size": 24.1, "mean_absolute_difference_in_changes_between_members_as_percent_of_their_mean_size": 515.0}}}, {"quantity": "the energy of the whole removal from this site, in eV", "methods_and_checks": ["A model of a step in thermal atomic layer etching. Materials and reagents are varied systematically, so this pair needn't be a known or workable etch. Each value is the energy of its equation's right side less the left, so a large positive one is a very unfavourable step. What isn't in square brackets is a gas. Each gas is the one written molecule, though some would condense or form dimers, as those of Al and Ga do strongly. Plane-wave PAW DFT, with no zero-point terms. Learned potentials proposed the structures, r²SCAN+rVV10 converged them, and any other method is a single point on those. RPBE has no dispersion term, so can put a state that dispersion binds, as it does a large adsorbed molecule, far too high. This sort missed our check against the temperatures at which chlorosilanes and TiCl₄ begin to etch fluoride powders, which tests only an order. Over 17 cases, the energy of an atom's whole removal from one flat face in r²SCAN+rVV10 put 28 of 38 like pairs (74%) in the measured order, where the mark was 75% and chance gives 50%. Those cases rest on seven slabs, and no other ligand or sort of surface was tested. With two or more ligands on the atom, one search alone can miss a far lower form. "], "members": [{"member": "1", "note": "[surface] + HCOOH → [vacancy] + ScF₂(HCOO) + HF. In r²SCAN+rVV10 the vacancy can heal by 0.5 eV. Its own record lists a doubt.", "r²SCAN+rVV10": 4.66, "HSE06-D3(BJ)": 5.15, "rev-vdW-DF2": 4.47, "RPBE": 4.37, "ωB97M-V": 4.72}, {"member": "2", "note": "[surface] + 2 HCOOH → [vacancy] + ScF(HCOO)₂ + 2 HF. In r²SCAN+rVV10 the vacancy can heal by 0.5 eV. Its own record lists a doubt.", "r²SCAN+rVV10": 4.56, "HSE06-D3(BJ)": 5.06, "rev-vdW-DF2": 4.45, "RPBE": 4.48, "ωB97M-V": 4.61}, {"member": "3", "note": "[surface] + 3 HCOOH → [vacancy] + Sc(HCOO)₃ + 3 HF. In r²SCAN+rVV10 the vacancy can heal by 0.5 eV. Its own record lists a doubt.", "r²SCAN+rVV10": 4.66, "HSE06-D3(BJ)": 5.16, "rev-vdW-DF2": 4.63, "RPBE": 4.82, "ωB97M-V": 4.67}], "agreement": {"margin": 0.03, "all methods but RPBE": {"on_each_member's_sign": {"agree": 3, "disagree": 0}, "on_each_pair's_order": {"agree": 1, "disagree": 1, "too_close_to_tell": 1}}, "all methods": {"on_each_member's_sign": {"agree": 3, "disagree": 0}, "on_each_pair's_order": {"agree": 1, "disagree": 2}}, "HSE06-D3(BJ) against r²SCAN+rVV10": {"on_each_member's_sign": {"agree": 3, "disagree": 0}, "on_each_pair's_order": {"agree": 2, "disagree": 0, "too_close_to_tell": 1}, "mean_difference": 0.497, "mean_absolute_difference_as_percent_of_the_mean_size": 10.7, "mean_absolute_difference_in_changes_between_members_as_percent_of_their_mean_size": 10.0}, "rev-vdW-DF2 against r²SCAN+rVV10": {"on_each_member's_sign": {"agree": 3, "disagree": 0}, "on_each_pair's_order": {"agree": 1, "disagree": 0, "too_close_to_tell": 2}, "mean_difference": -0.11, "mean_absolute_difference_as_percent_of_the_mean_size": 2.4, "mean_absolute_difference_in_changes_between_members_as_percent_of_their_mean_size": 160.0}, "ωB97M-V against r²SCAN+rVV10": {"on_each_member's_sign": {"agree": 3, "disagree": 0}, "on_each_pair's_order": {"agree": 2, "disagree": 0, "too_close_to_tell": 1}, "mean_difference": 0.04, "mean_absolute_difference_as_percent_of_the_mean_size": 0.9, "mean_absolute_difference_in_changes_between_members_as_percent_of_their_mean_size": 50.0}, "RPBE against r²SCAN+rVV10": {"on_each_member's_sign": {"agree": 3, "disagree": 0}, "on_each_pair's_order": {"agree": 1, "disagree": 1, "too_close_to_tell": 1}, "mean_difference": -0.07, "mean_absolute_difference_as_percent_of_the_mean_size": 3.8, "mean_absolute_difference_in_changes_between_members_as_percent_of_their_mean_size": 450.0}}}, {"quantity": "the energy of the whole removal from the bulk crystal, in eV", "methods_and_checks": ["A model of a step in thermal atomic layer etching. Materials and reagents are varied systematically, so this pair needn't be a known or workable etch. Each value is the energy of its equation's right side less the left, so a large positive one is a very unfavourable step. What isn't in square brackets is a gas. Each gas is the one written molecule, though some would condense or form dimers, as those of Al and Ga do strongly. Plane-wave PAW DFT, with no zero-point terms. Learned potentials proposed the structures, r²SCAN+rVV10 converged them, and any other method is a single point on those. RPBE has no dispersion term, so can put a state that dispersion binds, as it does a large adsorbed molecule, far too high. This sort missed our check against the temperatures at which chlorosilanes and TiCl₄ begin to etch fluoride powders, which tests only an order. Over 17 cases, the energy of an atom's whole removal from one flat face in r²SCAN+rVV10 put 28 of 38 like pairs (74%) in the measured order, where the mark was 75% and chance gives 50%. Those cases rest on seven slabs, and no other ligand or sort of surface was tested. With two or more ligands on the atom, one search alone can miss a far lower form. "], "members": [{"member": "1", "note": "[Sc's share of the crystal] + HCOOH → ScF₂(HCOO) + HF. Its own record lists a doubt.", "r²SCAN+rVV10": 3.38, "HSE06-D3(BJ)": 3.32, "rev-vdW-DF2": 2.95, "RPBE": 2.28, "ωB97M-V": 3.41}, {"member": "2", "note": "[Sc's share of the crystal] + 2 HCOOH → ScF(HCOO)₂ + 2 HF. Its own record lists a doubt.", "r²SCAN+rVV10": 3.29, "HSE06-D3(BJ)": 3.23, "rev-vdW-DF2": 2.94, "RPBE": 2.39, "ωB97M-V": 3.31}, {"member": "3", "note": "[Sc's share of the crystal] + 3 HCOOH → Sc(HCOO)₃ + 3 HF. Its own record lists a doubt.", "r²SCAN+rVV10": 3.38, "HSE06-D3(BJ)": 3.33, "rev-vdW-DF2": 3.12, "RPBE": 2.73, "ωB97M-V": 3.37}], "agreement": {"margin": 0.03, "all methods but RPBE": {"on_each_member's_sign": {"agree": 3, "disagree": 0}, "on_each_pair's_order": {"agree": 1, "disagree": 1, "too_close_to_tell": 1}}, "all methods": {"on_each_member's_sign": {"agree": 3, "disagree": 0}, "on_each_pair's_order": {"agree": 1, "disagree": 2}}, "HSE06-D3(BJ) against r²SCAN+rVV10": {"on_each_member's_sign": {"agree": 3, "disagree": 0}, "on_each_pair's_order": {"agree": 2, "disagree": 0, "too_close_to_tell": 1}, "mean_difference": -0.0567, "mean_absolute_difference_as_percent_of_the_mean_size": 1.7, "mean_absolute_difference_in_changes_between_members_as_percent_of_their_mean_size": 11.1}, "rev-vdW-DF2 against r²SCAN+rVV10": {"on_each_member's_sign": {"agree": 3, "disagree": 0}, "on_each_pair's_order": {"agree": 1, "disagree": 0, "too_close_to_tell": 2}, "mean_difference": -0.347, "mean_absolute_difference_as_percent_of_the_mean_size": 10.3, "mean_absolute_difference_in_changes_between_members_as_percent_of_their_mean_size": 188.9}, "ωB97M-V against r²SCAN+rVV10": {"on_each_member's_sign": {"agree": 3, "disagree": 0}, "on_each_pair's_order": {"agree": 2, "disagree": 0, "too_close_to_tell": 1}, "mean_difference": 0.0133, "mean_absolute_difference_as_percent_of_the_mean_size": 0.6, "mean_absolute_difference_in_changes_between_members_as_percent_of_their_mean_size": 44.4}, "RPBE against r²SCAN+rVV10": {"on_each_member's_sign": {"agree": 3, "disagree": 0}, "on_each_pair's_order": {"agree": 1, "disagree": 1, "too_close_to_tell": 1}, "mean_difference": -0.883, "mean_absolute_difference_as_percent_of_the_mean_size": 26.4, "mean_absolute_difference_in_changes_between_members_as_percent_of_their_mean_size": 500.0}}}]}